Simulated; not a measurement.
{"formula": "InGaSb2", "space_group": "I-42d", "property": "relaxed structure and formation energy", "method": {"name": "r²SCAN+rVV10", "program": "dft", "known_error": "On compounds with a large volume per atom in our tests, it missed measured formation enthalpies by 0.06 eV per atom and volumes by 1.7% on average."}, "notes": ["A learned potential took the relaxation's first steps, and DFT finished it. No distortion of lower symmetry was looked for, except any that an order of spins or orbitals brings, so the crystal may be unstable against one.", "The values with spin–orbit coupling rest on a further run, with no atom moved. All the others leave it out.", "The hull is built from a list of measured and predicted phases of these elements, in the same method. Most of those were relaxed by a learned potential and then loosely by DFT, which in a few left the potential's cell as it was.", "The formation energy is relative to fcc In, α-Ga and rhombohedral Sb.", "Its two gaps alone don't show whether spin–orbit coupling has inverted the bands.", "With spin–orbit coupling a gap in r²SCAN+rVV10 is usually too narrow, unless the bands are inverted, so it needn't be nearer the real one than the gap without."], "caution": "Some of these results are doubtful; see the notes after them.", "structure": {"cell": {"a": 6.322, "c": 12.562}, "sites": [["In", "4a", 0, 0, 0], ["Ga", "4b", 0, 0, 0.5], ["Sb", "8d", 0.2729, 0.25, 0.125]], "relaxed_in": "r²SCAN+rVV10", "before_relaxation": {"source": "a calculated one from the Alexandria database", "space_group": "I-42d", "cell": {"a": 6.429, "c": 12.787}, "sites": [["In", "4a", 0, 0, 0], ["Ga", "4b", 0, 0, 0.5], ["Sb", "8d", 0.2721, 0.25, 0.125]]}}, "values": {"formation_energy_eV_per_atom": -0.199, "energy_above_hull_meV_per_atom": 5, "cohesive_energy_eV_per_atom": 3.02, "band_gap_eV": 0.27, "gap_is_direct": true, "least_direct_gap_eV": 0.27, "density_g_per_cm3": 5.66, "volume_Å3_per_atom": 31.38, "magnetic_order": "none", "formation_energy_with_spin_orbit_eV_per_atom": -0.199, "band_gap_with_spin_orbit_eV": 0.06, "least_direct_gap_with_spin_orbit_eV": 0.06, "dimensions_of_bonding": 3, "is_polar": false, "nearest_neighbours_Å": {"Ga–Sb": 2.65, "In–Sb": 2.82}, "neighbours": {"In": "4 Sb at 2.82 Å [tetrahedron]", "Ga": "4 Sb at 2.65 Å [tetrahedron]", "Sb": "2 Ga at 2.65 Å and 2 In at 2.82 Å"}, "lowest_mixture_of_other_formulas": [{"formula": "GaSb", "space_group": "F-43m", "share_of_atoms": 0.5, "formation_energy_eV_per_atom": -0.206, "structure_is_from": "the Materials Project"}, {"formula": "InSb", "space_group": "F-43m", "share_of_atoms": 0.5, "formation_energy_eV_per_atom": -0.201, "structure_is_from": "the Materials Project"}], "energy_above_that_mixture_meV_per_atom": 5}, "measured": ["Measured on Ga0.5In0.5Sb (alloy, F-43m): band gap 0.34 eV.", "Measured on Ga0.5In0.5Sb (alloy, F-43m): band gap 0.43 eV."], "notes_on_the_results": {"notes": ["With a gap as narrow as this crystal's, r²SCAN+rVV10 can put the wrong valley lowest, as it does in Ge.", "Another structure of this formula, one from the Materials Project in space group P-4m2, lies 12 meV per atom above the crystal.", "The relaxed crystal is itself among the listed phases, one from Alexandria.", "No moments survive from a start with parallel spins.", "The band gap is direct, at Γ.", "In r²SCAN+rVV10, a gap as narrow as this crystal's is often half the real one, or less."]}, "run_times": {"relaxation_and_ground_state": ["The learned potential PET-MAD, first guess at the structure, which DFT may not use (8 atoms): 10 s on 4 vCPUs (Intel Xeon).", "r²SCAN+rVV10 single point, 5 runs (8 atoms): from 17 s (75 k-points, light settings) to 86 s (36 k-points, spin-polarised) on 4 vCPUs, summing to 2.9 min.", "r²SCAN+rVV10 relaxation (8 atoms, 75 k-points, 4 steps): 67 s on 4 vCPUs (AMD EPYC).", "r²SCAN+rVV10 single point with band energies, 3 runs (8 atoms, 5×5×5 k-mesh): from 19 s to 40 s (both of those: bands at 3 k-points) on 4 vCPUs, summing to 97 s.", "r²SCAN+rVV10+SOC single point with band energies, 2 runs (8 atoms, 75 k-points): 15 s (bands at 9 k-points) and 88 s (with a search for the band edges) on 16 vCPUs.", "Together these used 51 vCPU-minutes."]}}